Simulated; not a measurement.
{"formula": "Pd2PtAl3", "space_group": "P4/mmm", "property": "plasma frequency and Fermi velocity", "method": {"name": "r²SCAN", "program": "The DFT code and BoltzTraP2 26.3.1", "known_error": "In our tests on 28 metals, its plasma frequencies missed the measured ones by 13% in the median and were mostly too high, most of all in the magnets Fe and FeSn, at 1.7 and 2.6 times the measured."}, "notes": ["BoltzTraP2 interpolated the bands from 1397 irreducible k-points. The sums over the Fermi surface are at 300 K, without spin–orbit coupling. The plasma frequency is Drude's, unscreened. All electrons are taken to have one mean free path λ, which isn't calculated. Correlations that make electrons heavier are left out."], "structure": {"cell": {"a": 3.061, "c": 9.145}, "sites": [["Pd", "2g", 0, 0, 0.333], ["Pt", "1a", 0, 0, 0], ["Al", "1d", 0.5, 0.5, 0.5], ["Al", "2h", 0.5, 0.5, 0.1671]], "relaxed_in": "r²SCAN", "starting_structure": "a calculated one from the Alexandria database"}, "values": {"plasma_frequency_eV": 7.38, "rms_fermi_velocity_1e5_m_per_s": 9.99, "resistivity_times_mean_free_path_1e-16_ohm_m2": 9.29, "lowest_plasma_frequency_eV": 6.68, "highest_plasma_frequency_eV": 7.71, "resistivity_times_mean_free_path_along_best_axis_1e-16_ohm_m2": 8.53, "resistivity_times_mean_free_path_along_worst_axis_1e-16_ohm_m2": 11.3}, "ground_state": {"method": "r²SCAN", "program": "dft", "energy_above_hull_meV_per_atom": 71, "magnetic_order": "none"}, "notes_on_the_results": {"notes": ["The plasma frequency is 7.71 eV in the ab plane and 6.68 along c, with a root mean square of 7.38. On their own k-mesh, these sums have 0.30 states per eV and atom at the Fermi level.", "The resistivity times λ is 8.53 × 10⁻¹⁶ Ω m² in the ab plane and 11.3 along c, with a harmonic mean of 9.29."]}, "run_times": {"this_property": ["r²SCAN single point with band energies, 5 runs (6 atoms, 486 k-points): from 8 s (bands at 216 k-points) to 23 s (bands at 320 k-points) on 4 vCPUs, summing to 65 s.", "r²SCAN single point with band energies, 2 runs (6 atoms, 486 k-points): 5 s (bands at 528 k-points) and 16 s (bands at 1,397 k-points) on 16 vCPUs (Intel Xeon).", "BoltzTraP2, band interpolation and Boltzmann transport, 4 runs (6 atoms, 4 bands): from 7 s (98 irreducible k-points) to 17 s (1,397 irreducible k-points) on 4 vCPUs (AMD EPYC), summing to 42 s.", "Together these used 13 vCPU-minutes."]}}